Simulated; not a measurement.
{"formula": "RbScGeCl6", "space_group": "P312", "property": "refractive index and optical absorption", "method": {"name": "r²SCAN+rVV10 by independent particles, moved to HSE06's gap, without excitons, local fields, phonons or spin–orbit coupling", "program": "dft", "known_error": "In our tests on 54 crystals with direct gaps over 1.2 eV, it missed the refractive index measured below the gap by 3% on average, while Abbe numbers were about a quarter too high, and absorption near the edge was often only half the measured."}, "notes": ["The onsets rest on HSE06's gap, which is too narrow in such halides, and leave out excitons, which lower a real edge and so take back part of that error. In our tests on five, that gap lay from 1.5 eV under the measured edge of absorption to 0.3 above it.", "Coordinates of k are in the reciprocal axes of the conventional cell.", "The remaining notes are on the crystal's structure and ground state.", "The gap of a halide in r²SCAN+rVV10 is typically 25 to 35% too narrow, by our tests."], "structure": {"cell": {"a": 6.716, "c": 7.004}, "sites": [["Rb", "1a", 0, 0, 0], ["Sc", "1d", "1/3", "2/3", 0.5], ["Ge", "1f", "2/3", "1/3", 0.5], ["Cl", "6l", 0.0175, 0.38, 0.293]], "relaxed_in": "r²SCAN+rVV10", "starting_structure": "a calculated one from the Alexandria database"}, "values": {"refractive_index_at_long_wavelengths": 1.81, "electronic_permittivity": 3.29, "refractive_index_at_589_nm": 1.87, "refractive_index_at_589_nm_by_polarisation": {"across c": 1.9, "along c": 1.81}, "birefringence_at_long_wavelengths": 0.069, "birefringence_at_589_nm": 0.089, "abbe_number": 21, "onset_of_direct_absorption_at_1_per_μm_eV": 4.36, "onset_above_band_gap_eV": 0.02, "onset_of_direct_absorption_at_10_per_μm_eV": 4.36, "direct_absorption_at_589_nm_per_μm": 0, "efficiency_of_an_ideal_solar_cell_0.5_μm_thick_by_direct_absorption_percent": 0.0}, "ground_state": {"method": "r²SCAN+rVV10", "program": "dft", "energy_above_hull_meV_per_atom": 39, "magnetic_order": "none"}, "notes_on_the_results": {"notes": ["Every transition is moved up by 0.94 eV, which makes the least direct gap 4.36 eV, as in HSE06. That is also its band gap, to within 0.02 eV.", "The transition across r²SCAN+rVV10's least direct gap, at a point near k = (0.67, −0.33, 0.25), is weak: its Kane energy 2|p|²/m is 0.71 eV, as a mean over polarisations (1.1 across c and 0.00 along c). The first transition at that point whose mean Kane energy is 1 eV or more lies 1.12 eV higher. But absorption is strong just above that gap, so the transition across the least direct gap doesn't describe the edge.", "The polarisations' onsets lie close together: their spread, from where one reaches 1 per μm to where all do, is 0.06 eV.", "Up to 11 eV, the mean ε₂, smoothed by 0.1 eV, has peaks of 6.0 at 6.2 eV, 7.2 at 8.0 eV and 1.9 at 10.6 eV."]}, "run_times": {"this_property": ["HSE06 single point with band energies (9 atoms, 3×3×3 k-mesh, bands at 5 k-points): 26 s on 16 vCPUs (Intel Xeon).", "r²SCAN+rVV10 single point with independent-particle optics (9 atoms, 81 k-points, 92 bands, k·p interpolation between the k-points): 73 s on 4 vCPUs (Intel Xeon).", "r²SCAN+rVV10 single point with independent-particle optics (9 atoms, 81 k-points, 1 k-point for the optics, 26 empty bands): 57 s on 4 vCPUs (Intel Xeon).", "Together these used 16 vCPU-minutes."]}}